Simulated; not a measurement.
{"formula": "ScTi4Pt5", "space_group": "P4/mmm", "property": "orbital make-up of the electronic states", "method": {"name": "r²SCAN, with Löwdin's projections of the states", "program": "our DFT code", "known_error": "In our tests on 61 crystals, our DFT code and VASP agreed within 0.05 eV on a centre and 1 point on a share nine times in ten, but another choice of orbitals often changes a share by 10 to 60% of itself, and typically moves a centre by 0.1 eV, or by 0.3 for an early metal's d and 0.7 for a metal's p."}, "notes": ["Our DFT code projects the states on free atoms' orbitals, made orthogonal by Löwdin's method, and our own script averages over energy, so counts and shares are approximate.", "A shell's centre is the mean energy of the middle 80% of its filled states, over all its element's atoms, and its marks are the means around their 10% and 90% points. Its count includes its share of the bonds, so a formally empty shell has one too.", "Energies are from the Fermi level, and states are counted down to −12 eV, or −17 for Sc 3d and Ti 3d. A shell may have gaps between its marks, so its centre is a mean and needn't be a level. Weight in a distant band can pull a mark far out, and the centre too.", "Densities of states are of both spins, and are converged to about 5%, except beside narrow peaks and in dips. Those at the Fermi level are averaged over about 0.1 eV, so beside a steep edge they take in its tail.", "The rest of the states lies in shells that aren't named, such as most elements' outer s, or in no orbital, as between the atoms. Most metals' empty p shells aren't projected on, so their neighbours' counts and shares take in part of that weight.", "The d shell of Sc is wide enough to take in part of the neighbours' states, so its weight in the filled states and at the Fermi level can be too high.", "These states are calculated without spin–orbit coupling, which would split Pt 5d.", "The remaining notes are on the crystal's structure and ground state.", "r²SCAN can give a metal moments that are too large, or that the real one lacks, and can choose the wrong order."], "caution": "The crystal's structure or ground state is in some doubt; see the notes after the results.", "structure": {"cell": {"a": 2.854, "c": 19.312}, "sites": [["Sc", "1a", 0, 0, 0], ["Ti", "2g", 0, 0, 0.2021], ["Ti", "2g", 0, 0, 0.4008], ["Pt", "1d", 0.5, 0.5, 0.5], ["Pt", "2h", 0.5, 0.5, 0.1048], ["Pt", "2h", 0.5, 0.5, 0.3012]], "relaxed_in": "r²SCAN", "starting_structure": "a calculated one from the Alexandria database"}, "values": {"filled_shells": {"Sc 3d": {"electrons_per_atom": 1.9, "centre_eV": -2.58, "lower_mark_eV": -5.5, "upper_mark_eV": -0.3}, "Ti 3d": {"electrons_per_atom": 2.8, "centre_eV": -2.18, "lower_mark_eV": -5.4, "upper_mark_eV": -0.3}, "Pt 5d": {"electrons_per_atom": 8.9, "centre_eV": -4.14, "lower_mark_eV": -5.7, "upper_mark_eV": -2.4}}, "states_at_the_fermi_level_per_eV_per_atom": 0.62, "mean_states_per_eV_per_atom_in_ranges_from_the_fermi_level": {"−1.5 to 0 eV": 0.69, "−0.3 to 0 eV": 0.67, "0 to 0.3 eV": 0.61, "0 to 1.5 eV": 1.01}, "shares_at_the_fermi_level_percent": {"Ti 3d": 60, "Pt 5d": 18, "Sc 3d": 11, "the rest": 11}, "states_at_the_fermi_level_per_eV_per_atom_of_its_element": {"Sc 3d": 0.71, "Ti 3d": 0.92, "Pt 5d": 0.22}}, "ground_state": {"method": "r²SCAN", "program": "our DFT code", "energy_above_hull_meV_per_atom": 64, "magnetic_order": "antiferromagnetic", "kind_of_order_is_decided_in_this_method": false}, "notes_on_the_results": {"notes": ["Within 1.5 eV of the Fermi level the density of states, per eV and atom and averaged over about 0.1 eV, is highest (1.44) at +1.15 eV. Within 1.5 eV of the Fermi level it is lowest (0.52) at the lower end of that range.", "The remaining notes are on the crystal's structure and ground state.", "The magnetic order is undecided, since the lowest states are too close to rank with confidence."]}, "run_times": {"this_property": ["Our DFT code, r²SCAN single point with density of states (10 atoms, 432 k-points, 2,116-point k-mesh for the density of states, spin-polarised): 67 s on 16 vCPUs (AMD EPYC)."]}}